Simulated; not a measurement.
{"formula": "LaRh2Ga2", "space_group": "P4/nmm", "property": "surface energy and work function", "of": {"face": "(1 1 2)", "termination": "RhGa, with La2Rh2Ga2 at 0.66 Å beneath it as cut"}, "method": {"name": "r²SCAN on a slab", "program": "dft", "known_error": "In our r²SCAN tests, work functions were 0.2 eV too low on average and up to 0.7 (37 faces of 16 crystals), and five elements' mean surface energies within 21% of measurement; compounds' are untested."}, "notes": ["The surface stress is rough: in our test on one face of a metal, it went from 0.8 to 1.9 N/m with the mesh and the thickness.", "The cut breaks 11.1 La–Ga (3.28 to 3.39 Å), 11.1 La–Rh (3.23 to 3.35 Å), 11.1 Rh–Ga (2.49 to 2.51 Å), 2.8 Ga–Ga (3.06 Å) and 2.8 Rh–Rh (3.06 Å) bonds per nm², for the two new faces together.", "The slab is bare and stoichiometric. A learned potential (PET-OMat) chose its cut and starting positions, from which r²SCAN relaxed it. A reconstruction may have been missed, and no other thickness was tried."], "caution": "The crystal's structure or ground state is in some doubt; see the notes after the results.", "values": {"surface_energy_J_per_m2": 1.27, "work_function_eV": 3.85, "tensile_surface_stress_averaged_over_directions_N_per_m": 1.2, "outer_atoms_move_out_from_slab_middle_A": {"Rh": -0.44, "Ga": -0.08}}, "structure": {"origin_choice": 2, "cell": {"a": 4.334, "c": 10.019}, "sites": [["La", "2c", 0.25, 0.25, 0.2392], ["Rh", "2a", 0.75, 0.25, 0], ["Rh", "2c", 0.25, 0.25, 0.6266], ["Ga", "2b", 0.75, 0.25, 0.5], ["Ga", "2c", 0.25, 0.25, 0.8776]], "relaxed_in": "r²SCAN", "starting_structure": "a calculated one from the Open Quantum Materials Database", "slab": {"atoms": 40, "thickness_A": 10.5, "surface_cell": {"a": 6.13, "b": 11.75, "gamma": 90.0}}}, "ground_state": {"method": "r²SCAN", "program": "dft", "energy_above_hull_meV_per_atom": 12, "magnetic_order": "none"}, "notes_on_the_results": {"notes": ["The remaining notes are on the crystal's structure and ground state.", "The crystal lies 12 meV per atom above another structure of this formula, one from OQMD in space group I4/mmm."]}, "run_times": {"this_property": ["The learned potential PET-OMat, first guess at the structure, which DFT may not use (10 atoms): 12 s on 4 vCPUs (AMD EPYC).", "The learned potential PET-OMat, screening and relaxations of candidate slabs, 3 runs (at most 112 atoms): from 34 s (1 face) to 3.5 min (13 faces) on 16 vCPUs (Intel Xeon), summing to 4.7 min.", "r²SCAN relaxation in a fixed cell, 4 runs (cell with vacuum): from 28 s (20 atoms, 81 k-points, 5 steps) to 2.9 min (40 atoms, 24 k-points, 10 steps) on 16 vCPUs (AMD EPYC), summing to 5.9 min.", "r²SCAN single point, 8 runs: from 15 s (10 atoms, 1,183 k-points) to 78 s (40 atoms, 91 k-points, cell with vacuum) on 16 vCPUs (AMD EPYC), summing to 5.4 min.", "Together these used 4.3 vCPU-hours.", "These runs were for 4 cuts of its faces together."]}}